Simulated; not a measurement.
{"formula": "C18H8F2S2", "space_group": "P2_1/c", "property": "Bader charges", "method": {"name": "r²SCAN+rVV10, with Bader's analysis of the density", "program": "our DFT code", "known_error": "In our tests on over 100 crystals, our DFT code's and VASP's mean charges of an element differed by 0.01 e in the median, and by about 0.3 e at most, in perchlorates, where our DFT code's match a calculation with all the electrons."}, "notes": ["Sites are numbered by element in the order of the structure's list, and are given only where an element's atoms differ by 0.05 e or more.", "A Bader charge is not an oxidation state: in a salt it's usually smaller, and in an alloy it also counts how the atoms share the space.", "Our own script averages the atoms' charges, and gives any maximum of the density on a bond between two like atoms of a non-metal or metalloid to those atoms.", "The remaining notes are on the crystal's structure and ground state.", "In a crystal of molecules, the gap in r²SCAN+rVV10 was typically 35 to 45% narrower than by G₀W₀ in our tests."], "values": {"mean_charges_e": {"C": 0.02, "H": 0.06, "S": 0.23, "F": -0.69}, "charges_of_unlike_sites_e": {"C1": -0.16, "C2": -0.21, "C3": 0.06, "C4": -0.01, "C5": 0.55, "C6": 0.02, "C7": -0.03, "C8": -0.01, "C9": -0.03}, "mean_basin_volumes_Å3": {"C": 10.1, "H": 6.6, "S": 25.5, "F": 15.6}}, "structure": {"cell": {"a": 7.718, "b": 3.834, "c": 21.45, "beta": 92.35}, "sites": [["C", "4e", 0.0619, 0.0988, 0.4432], ["C", "4e", 0.0948, 0.6113, 0.646], ["C", "4e", 0.1138, 0.6666, 0.0441], ["C", "4e", 0.1552, 0.041, 0.2015], ["C", "4e", 0.1717, 0.5639, 0.9865], ["C", "4e", 0.2046, 0.6647, 0.5959], ["C", "4e", 0.3271, 0.1467, 0.2067], ["C", "4e", 0.3773, 0.5546, 0.602], ["C", "4e", 0.4366, 0.1025, 0.157], ["H", "4e", 0.0701, 0.0761, 0.2399], ["H", "4e", 0.3763, 0.2668, 0.2496], ["H", "4e", 0.4635, 0.5923, 0.564], ["H", "4e", 0.4303, 0.6926, 0.3386], ["S", "4e", 0.1167, 0.2417, 0.3697], ["F", "4e", 0.3373, 0.6225, 0.972]], "relaxed_in": "r²SCAN+rVV10", "starting_structure": "a measured one from the Crystallography Open Database"}, "ground_state": {"method": "r²SCAN+rVV10", "program": "our DFT code", "energy_above_hull_meV_per_atom": 198, "magnetic_order": "none"}, "run_times": {"this_property": ["Our DFT code, r²SCAN+rVV10 single point with Bader charges (60 atoms, 64 k-points): 22 s on 16 vCPUs (AMD EPYC)."]}}